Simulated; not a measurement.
{"formula": "Ti12Zn3Sn", "space_group": "Pmmm", "property": "altermagnetism and spin splitting", "method": {"name": "r²SCAN", "program": "dft", "known_error": "Its classing of a given order agreed with a second analysis for all 137 antiferromagnets in our tests, so it is as sure as the calculated order and structure."}, "notes": ["In the calculated order, spins are opposed in all of the Ti3–Ti3 pairs at 2.50 Å and in none of the Ti3–Ti4 pairs at 2.51 Å. An element's sites are numbered as they come in the structure. The real crystal's pattern can be another.", "The values leave out spin–orbit coupling."], "caution": "The crystal's structure or ground state is in some doubt; see the notes after the results.", "structure": {"cell": {"a": 5.091, "b": 5.098, "c": 10.199}, "sites": [["Ti", "2i", 0.2503, 0, 0], ["Ti", "2j", 0.2426, 0, 0.5], ["Ti", "2r", 0, 0.5, 0.1225], ["Ti", "2r", 0, 0.5, 0.3686], ["Ti", "4v", 0.5, 0.2484, 0.2436], ["Zn", "1f", 0.5, 0.5, 0], ["Zn", "2q", 0, 0, 0.2497], ["Sn", "1h", 0.5, 0.5, 0.5]], "relaxed_in": "r²SCAN", "starting_structure": "a calculated one from the Alexandria database"}, "values": {"is_altermagnet": false, "largest_spin_moment_within_a_sphere_μB": 0.45}, "ground_state": {"method": "r²SCAN", "program": "dft", "energy_above_hull_meV_per_atom": 21, "magnetic_order": "antiferromagnetic"}, "notes_on_the_results": {"notes": ["It isn't an altermagnet, since a translation takes one spin's atoms to the other's, which makes the two spins' bands the same at every k-point. None of the orders that were searched is one.", "The remaining notes are on the crystal's structure and ground state.", "DFT often gives a metal weak moments that the real one lacks, so this one's may not be real."]}}